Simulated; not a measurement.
{"material": "amorphous La₀.₇Al₀.₃O₁.₅ on Ge", "family": "amorphous insulators on silicon, germanium and other cubic channels", "design": {"channel": "Ge", "host": "La", "guest": "Al", "share": 0.3, "nitrogen": 0}, "what": "one periodic stack of amorphous La₀.₇Al₀.₃O₁.₅ and Ge(001), with two interfaces", "formula": "Al15La35Ge88O91", "method": "A stack is periodic, with two abrupt interfaces on Ge(001), and has no native oxide, interlayer, hydrogen or fixed charge. The insulator has just enough extra anions to take the electrons of the faces' cut bonds. The insulator was melted and quenched between the faces by the learned potential PET-MAD, with every mass set to 25 u, under restraints that keep the channel whole, its back bonds free of anions, the anions apart and the film unpolarised. Then r²SCAN relaxed it for up to about eight steps at one k-point, with the channel's inner planes held, and lined up the two sides by the potentials at their atoms. The insulator's edges are medians over 6 cells of the glass alone, which PET-MAD quenched and r²SCAN relaxed. They are from PBE0 with 1/ε∞ of exact exchange, in one snapshot of PET-MAD's zero-point and 300 K vibrations. The channel's edges are HSE06's at r²SCAN's lattice, with the valence edge raised as spin–orbit coupling raises r²SCAN's. The code is our DFT code, but for the channel's lattice and spin–orbit shift and the glass's ε∞, which are VASP's.", "check_against_measurements": {"summary": "This method failed its check, against internal photoemission from one group on 12 channels and photoemission from seven groups on silicon. Between channels, a change in the insulator's conduction edge over the channel's valence edge was 0.68 eV off (root mean square), where 0.5 was allowed and predicting no change gives 0.70. A change of insulator was 0.69 eV off for electrons, against 0.64, and 0.87 for holes, against 0.92. Without silica, both were about twice as far off as predicting no change. Against internal photoemission, the conduction edges of insulators other than silica lay 0.5 eV too low on silicon, on average, and 0.5 eV too high on germanium. Barriers for holes were 0.7 eV too high on average, and Al₂O₃'s and HfO₂'s on silicon 0.9 to 2.3 eV too high. Nine of the alloy channels weren't compared, SiGe among them. The channel's gap, which the barrier for electrons subtracts, is unchecked, as are the density, the permittivity and the bonds.", "properties": {}}, "caveats": ["The potential feels no long-range field, and it sets where the ions near the interface end up, and so the interface's dipole. Melting eight pairs again in r²SCAN moved their mean barriers by up to 0.7 eV, and the standard errors leave that out.", "A stack has a gap if r²SCAN gives it over 0.3 eV at its one k-point. The others are averaged in, and the mean is unsound if they are the majority.", "By our own rule, a cell is partly crystallised if its cations' strongest Bragg peak is over half a perfect crystal's. Glassy ones have 0.15 to 0.4 of it, and some lie between.", "The hybrid's gaps of these glasses can miss those of real films by about 2 eV either way. Silica's is 9.9 eV against a measured 8.9 (Afanas'ev and Stesmans, 2000)."], "against_photoemission": "This very pair wasn't compared. In the check's Hf₂La₂O₇ on Ge, the insulator's conduction edge over the channel's valence edge is 0.71 eV above one group's measured value, and the barrier for holes is 0.65 eV below what follows from that group's gap of the insulator. This design may miss by another amount.", "this_stack": {"electron_barrier_ev": 2.849, "hole_barrier_ev": 2.039, "r2scan_gap_at_one_k_point_ev": 0.394}, "mean_of_all_stacks": {"electron_barrier_ev": 2.825, "hole_barrier_ev": 2.063, "percent_with_a_gap": 90.0}, "partly_crystallised": false, "strongest_bragg_peak_of_the_cations": 0.196, "mean_atom_of_the_channel_faces": {"bonds_to_insulator_anions": 1.938, "bonds_to_insulator_cations": 0.0, "bonds_along_the_face": 0.0, "share_with_under_four_bonds": 0.062}, "largest_force_left_ev_angstrom": 0.655, "quench_ps": 14.1, "structure_from_learned_potential": {"lattice_angstrom": [[11.361, 0.0, 0.0], [0.0, 11.361, 0.0], [0.0, 0.0, 33.48]], "sites_fractional": [["Ge", 0.0315, 0.0089, 0.4227], ["Ge", 0.2409, 0.218, 0.4246], ["Ge", 0.0361, 0.5085, 0.4236], ["Ge", 0.2389, 0.7404, 0.4253], ["Ge", 0.5336, 0.0084, 0.4241], ["Ge", 0.7353, 0.2352, 0.4231], ["Ge", 0.5175, 0.542, 0.4271], ["Ge", 0.7476, 0.7393, 0.4287], ["Ge", 0.1384, 0.3672, 0.3814], ["Ge", 0.3849, 0.116, 0.3827], ["Ge", 0.1311, 0.8712, 0.3794], ["Ge", 0.3792, 0.6351, 0.3811], ["Ge", 0.6198, 0.3817, 0.3856], ["Ge", 0.8814, 0.1237, 0.3834], ["Ge", 0.6407, 0.8678, 0.3809], ["Ge", 0.8764, 0.6184, 0.3855], ["Ge", 0.0021, 0.2512, 0.3404], ["Ge", 0.2548, 0.9998, 0.3392], ["Ge", 0.997, 0.7467, 0.3407], ["Ge", 0.2561, 0.5018, 0.34], ["Ge", 0.4993, 0.2535, 0.3412], ["Ge", 0.7556, 0.0025, 0.3397], ["Ge", 0.5034, 0.756, 0.339], ["Ge", 0.7505, 0.498, 0.3413], ["Ge", 0.125, 0.125, 0.2969], ["Ge", 0.375, 0.375, 0.2969], ["Ge", 0.125, 0.625, 0.2969], ["Ge", 0.375, 0.875, 0.2969], ["Ge", 0.625, 0.125, 0.2969], ["Ge", 0.875, 0.375, 0.2969], ["Ge", 0.625, 0.625, 0.2969], ["Ge", 0.875, 0.875, 0.2969], ["Ge", 0.0, 0.0, 0.2545], ["Ge", 0.25, 0.25, 0.2545], ["Ge", 0.0, 0.5, 0.2545], ["Ge", 0.25, 0.75, 0.2545], ["Ge", 0.5, 0.0, 0.2545], ["Ge", 0.75, 0.25, 0.2545], ["Ge", 0.5, 0.5, 0.2545], ["Ge", 0.75, 0.75, 0.2545], ["Ge", 0.125, 0.375, 0.2121], ["Ge", 0.375, 0.125, 0.2121], ["Ge", 0.125, 0.875, 0.2121], ["Ge", 0.375, 0.625, 0.2121], ["Ge", 0.625, 0.375, 0.2121], ["Ge", 0.875, 0.125, 0.2121], ["Ge", 0.625, 0.875, 0.2121], ["Ge", 0.875, 0.625, 0.2121], ["Ge", 0.0, 0.25, 0.1697], ["Ge", 0.25, 0.0, 0.1697], ["Ge", 0.0, 0.75, 0.1697], ["Ge", 0.25, 0.5, 0.1697], ["Ge", 0.5, 0.25, 0.1697], ["Ge", 0.75, 0.0, 0.1697], ["Ge", 0.5, 0.75, 0.1697], ["Ge", 0.75, 0.5, 0.1697], ["Ge", 0.125, 0.125, 0.1272], ["Ge", 0.375, 0.375, 0.1272], ["Ge", 0.125, 0.625, 0.1272], ["Ge", 0.375, 0.875, 0.1272], ["Ge", 0.625, 0.125, 0.1272], ["Ge", 0.875, 0.375, 0.1272], ["Ge", 0.625, 0.625, 0.1272], ["Ge", 0.875, 0.875, 0.1272], ["Ge", 0.0049, 0.9949, 0.0828], ["Ge", 0.2533, 0.248, 0.0825], ["Ge", 0.0074, 0.4962, 0.0846], ["Ge", 0.251, 0.7497, 0.0836], ["Ge", 0.5028, 0.9971, 0.0841], ["Ge", 0.7517, 0.2482, 0.0857], ["Ge", 0.502, 0.4986, 0.0832], ["Ge", 0.7548, 0.7468, 0.0831], ["Ge", 0.1332, 0.377, 0.0396], ["Ge", 0.3823, 0.1228, 0.0402], ["Ge", 0.1302, 0.8714, 0.0378], ["Ge", 0.3747, 0.6223, 0.041], ["Ge", 0.6374, 0.3779, 0.0423], ["Ge", 0.8748, 0.1226, 0.0435], ["Ge", 0.6285, 0.8721, 0.0411], ["Ge", 0.892, 0.6269, 0.0423], ["Ge", 0.9814, 0.2664, 0.0031], ["Ge", 0.2745, 0.983, 0.9961], ["Ge", 0.027, 0.7245, 0.9941], ["Ge", 0.2431, 0.5155, 0.9948], ["Ge", 0.5345, 0.2312, 0.0015], ["Ge", 0.7379, 0.0139, 0.9996], ["Ge", 0.4886, 0.7595, 0.9994], ["Ge", 0.7835, 0.4888, 0.0014], ["O", 0.8717, 0.8623, 0.8815], ["Al", 0.4569, 0.329, 0.5732], ["O", 0.0651, 0.3463, 0.7506], ["La", 0.985, 0.355, 0.6238], ["O", 0.7749, 0.9433, 0.6035], ["O", 0.6179, 0.9592, 0.6703], ["Al", 0.1011, 0.8519, 0.6386], ["La", 0.2598, 0.1319, 0.6446], ["O", 0.0418, 0.6961, 0.5836], ["O", 0.7269, 0.56, 0.9595], ["O", 0.3752, 0.9359, 0.5463], ["O", 0.134, 0.5864, 0.7185], ["O", 0.436, 0.5366, 0.4713], ["O", 0.7907, 0.296, 0.4663], ["O", 0.1823, 0.8943, 0.5958], ["O", 0.0976, 0.0039, 0.8652], ["La", 0.4059, 0.1169, 0.519], ["O", 0.3356, 0.8958, 0.8452], ["Al", 0.335, 0.8696, 0.5918], ["La", 0.0181, 0.5409, 0.7781], ["O", 0.1286, 0.6133, 0.9781], ["Al", 0.5637, 0.6759, 0.8498], ["La", 0.8216, 0.9066, 0.4991], ["O", 0.6435, 0.8329, 0.5432], ["La", 0.3008, 0.7245, 0.7963], ["O", 0.5202, 0.2772, 0.527], ["O", 0.2905, 0.7945, 0.7252], ["O", 0.2122, 0.718, 0.9004], ["O", 0.1691, 0.311, 0.6558], ["O", 0.7185, 0.3472, 0.892], ["O", 0.0087, 0.5268, 0.8892], ["O", 0.4157, 0.6306, 0.854], ["O", 0.9977, 0.1188, 0.7842], ["O", 0.4983, 0.285, 0.9537], ["O", 0.9287, 0.3557, 0.8246], ["Al", 0.6622, 0.9688, 0.5672], ["O", 0.5622, 0.6739, 0.7158], ["Al", 0.5139, 0.0262, 0.6383], ["La", 0.23, 0.3821, 0.7167], ["La", 0.0009, 0.008, 0.9276], ["O", 0.7788, 0.3806, 0.6475], ["La", 0.6813, 0.1492, 0.9005], ["O", 0.8918, 0.1331, 0.8879], ["La", 0.724, 0.265, 0.5298], ["O", 0.086, 0.4298, 0.574], ["La", 0.7073, 0.1978, 0.6386], ["O", 0.3646, 0.4503, 0.5633], ["O", 0.6259, 0.3269, 0.7929], ["La", 0.4371, 0.4256, 0.8094], ["La", 0.4596, 0.7743, 0.5119], ["O", 0.7793, 0.967, 0.9514], ["O", 0.6099, 0.6132, 0.803], ["O", 0.3596, 0.2075, 0.5833], ["O", 0.1426, 0.6197, 0.4369], ["O", 0.8803, 0.375, 0.9804], ["La", 0.9751, 0.5356, 0.5286], ["O", 0.6347, 0.1223, 0.4402], ["O", 0.5644, 0.4343, 0.7032], ["Al", 0.467, 0.5517, 0.7102], ["Al", 0.2512, 0.6695, 0.698], ["O", 0.9597, 0.5374, 0.6565], ["Al", 0.338, 0.1401, 0.7602], ["O", 0.4806, 0.0993, 0.884], ["O", 0.9162, 0.0818, 0.645], ["O", 0.9226, 0.9153, 0.7471], ["Al", 0.7124, 0.4612, 0.6058], ["O", 0.9547, 0.8014, 0.6537], ["O", 0.7166, 0.058, 0.5281], ["La", 0.3375, 0.2165, 0.913], ["La", 0.1089, 0.8183, 0.5315], ["O", 0.8124, 0.4514, 0.5657], ["La", 0.7475, 0.4529, 0.8276], ["Al", 0.0187, 0.6584, 0.6812], ["La", 0.3703, 0.8191, 0.908], ["O", 0.1591, 0.716, 0.6581], ["O", 0.4939, 0.8159, 0.7796], ["O", 0.6625, 0.5955, 0.88], ["Al", 0.8714, 0.7739, 0.7604], ["O", 0.3822, 0.2867, 0.7591], ["O", 0.0216, 0.1985, 0.9584], ["La", 0.2293, 0.5773, 0.5968], ["O", 0.8454, 0.1943, 0.5838], ["Al", 0.6043, 0.7164, 0.7648], ["La", 0.2751, 0.4527, 0.5009], ["La", 0.5211, 0.9863, 0.8254], ["La", 0.8202, 0.9496, 0.685], ["La", 0.5713, 0.2464, 0.7301], ["O", 0.3766, 0.5481, 0.7537], ["O", 0.7229, 0.8029, 0.752], ["O", 0.5967, 0.3576, 0.5974], ["O", 0.2785, 0.7943, 0.4719], ["La", 0.5539, 0.4737, 0.9246], ["O", 0.965, 0.7821, 0.9504], ["O", 0.5286, 0.7137, 0.9505], ["O", 0.146, 0.627, 0.8237], ["O", 0.1553, 0.3013, 0.8889], ["O", 0.5722, 0.0667, 0.5927], ["O", 0.2626, 0.094, 0.8034], ["La", 0.4702, 0.8869, 0.7131], ["O", 0.1349, 0.9703, 0.6701], ["O", 0.1482, 0.8717, 0.7962], ["Al", 0.8943, 0.0462, 0.5931], ["O", 0.2456, 0.1374, 0.7187], ["O", 0.3137, 0.4694, 0.9512], ["La", 0.0256, 0.7214, 0.871], ["O", 0.621, 0.651, 0.444], ["O", 0.579, 0.819, 0.8693], ["O", 0.0328, 0.4407, 0.4703], ["O", 0.8253, 0.4581, 0.7542], ["O", 0.3592, 0.7253, 0.5761], ["O", 0.7124, 0.6037, 0.6255], ["O", 0.7047, 0.0625, 0.8362], ["O", 0.9012, 0.7332, 0.5217], ["O", 0.9084, 0.7069, 0.8056], ["La", 0.7385, 0.7633, 0.9218], ["O", 0.7537, 0.1644, 0.7079], ["La", 0.1178, 0.2538, 0.8217], ["La", 0.89, 0.9948, 0.8286], ["O", 0.3836, 0.8713, 0.9824], ["O", 0.4687, 0.0585, 0.7557], ["La", 0.8808, 0.2617, 0.7552], ["O", 0.3518, 0.5734, 0.675], ["O", 0.2364, 0.4112, 0.8157], ["O", 0.1777, 0.6092, 0.5261], ["O", 0.4211, 0.3798, 0.8794], ["O", 0.6396, 0.127, 0.9813], ["O", 0.3022, 0.2565, 0.4708], ["La", 0.9442, 0.3432, 0.9055], ["Al", 0.2074, 0.9694, 0.8311], ["O", 0.9197, 0.6764, 0.7226], ["O", 0.3935, 0.9319, 0.6361], ["O", 0.4861, 0.9587, 0.4708], ["La", 0.2268, 0.5082, 0.8819], ["O", 0.9959, 0.9296, 0.4656], ["O", 0.2366, 0.0251, 0.9471], ["La", 0.1157, 0.9791, 0.7384], ["La", 0.8452, 0.7367, 0.593], ["La", 0.7582, 0.5447, 0.6936], ["O", 0.1347, 0.1135, 0.4412], ["O", 0.4755, 0.1533, 0.6655], ["O", 0.9628, 0.9583, 0.5567]]}, "structure_after_r2scan": {"lattice_angstrom": [[11.361, 0.0, 0.0], [0.0, 11.361, 0.0], [0.0, 0.0, 33.48]], "sites_fractional": [["Ge", 0.0262, 0.0101, 0.4228], ["Ge", 0.2309, 0.2248, 0.4264], ["Ge", 0.0276, 0.5152, 0.4233], ["Ge", 0.241, 0.7388, 0.424], ["Ge", 0.5294, 0.0063, 0.4267], ["Ge", 0.7353, 0.2302, 0.4227], ["Ge", 0.5114, 0.5398, 0.4274], ["Ge", 0.7427, 0.7388, 0.4334], ["Ge", 0.1299, 0.3697, 0.3812], ["Ge", 0.3807, 0.1201, 0.3849], ["Ge", 0.1291, 0.8722, 0.3793], ["Ge", 0.3796, 0.6347, 0.3789], ["Ge", 0.6179, 0.3789, 0.3854], ["Ge", 0.8799, 0.1228, 0.3814], ["Ge", 0.6361, 0.8658, 0.3819], ["Ge", 0.8705, 0.6273, 0.3848], ["Ge", 0.0008, 0.2502, 0.3395], ["Ge", 0.2554, 0.0008, 0.3401], ["Ge", 0.9973, 0.7468, 0.3404], ["Ge", 0.2537, 0.4999, 0.3402], ["Ge", 0.4978, 0.2515, 0.3415], ["Ge", 0.7517, 0.999, 0.34], ["Ge", 0.5044, 0.7563, 0.3384], ["Ge", 0.75, 0.4982, 0.3418], ["Ge", 0.125, 0.125, 0.2969], ["Ge", 0.375, 0.375, 0.2969], ["Ge", 0.125, 0.625, 0.2969], ["Ge", 0.375, 0.875, 0.2969], ["Ge", 0.625, 0.125, 0.2969], ["Ge", 0.875, 0.375, 0.2969], ["Ge", 0.625, 0.625, 0.2969], ["Ge", 0.875, 0.875, 0.2969], ["Ge", 0.0, 0.0, 0.2545], ["Ge", 0.25, 0.25, 0.2545], ["Ge", 0.0, 0.5, 0.2545], ["Ge", 0.25, 0.75, 0.2545], ["Ge", 0.5, 0.0, 0.2545], ["Ge", 0.75, 0.25, 0.2545], ["Ge", 0.5, 0.5, 0.2545], ["Ge", 0.75, 0.75, 0.2545], ["Ge", 0.125, 0.375, 0.2121], ["Ge", 0.375, 0.125, 0.2121], ["Ge", 0.125, 0.875, 0.2121], ["Ge", 0.375, 0.625, 0.2121], ["Ge", 0.625, 0.375, 0.2121], ["Ge", 0.875, 0.125, 0.2121], ["Ge", 0.625, 0.875, 0.2121], ["Ge", 0.875, 0.625, 0.2121], ["Ge", 0.0, 0.25, 0.1697], ["Ge", 0.25, 0.0, 0.1697], ["Ge", 0.0, 0.75, 0.1697], ["Ge", 0.25, 0.5, 0.1697], ["Ge", 0.5, 0.25, 0.1697], ["Ge", 0.75, 0.0, 0.1697], ["Ge", 0.5, 0.75, 0.1697], ["Ge", 0.75, 0.5, 0.1697], ["Ge", 0.125, 0.125, 0.1272], ["Ge", 0.375, 0.375, 0.1272], ["Ge", 0.125, 0.625, 0.1272], ["Ge", 0.375, 0.875, 0.1272], ["Ge", 0.625, 0.125, 0.1272], ["Ge", 0.875, 0.375, 0.1272], ["Ge", 0.625, 0.625, 0.1272], ["Ge", 0.875, 0.875, 0.1272], ["Ge", 0.0007, 0.9981, 0.084], ["Ge", 0.2499, 0.2503, 0.0835], ["Ge", 0.0057, 0.4973, 0.0849], ["Ge", 0.2477, 0.7526, 0.0848], ["Ge", 0.5004, 0.9981, 0.0854], ["Ge", 0.7468, 0.251, 0.0862], ["Ge", 0.4995, 0.5003, 0.0844], ["Ge", 0.7518, 0.7494, 0.0843], ["Ge", 0.13, 0.3775, 0.0392], ["Ge", 0.375, 0.1203, 0.0427], ["Ge", 0.1224, 0.8721, 0.0399], ["Ge", 0.3719, 0.626, 0.0434], ["Ge", 0.6279, 0.3776, 0.0425], ["Ge", 0.8676, 0.1226, 0.0447], ["Ge", 0.6242, 0.8738, 0.0422], ["Ge", 0.8843, 0.627, 0.0441], ["Ge", 0.9726, 0.2665, 0.0053], ["Ge", 0.2666, 0.9819, 0.9992], ["Ge", 0.016, 0.7281, 0.9967], ["Ge", 0.2387, 0.5255, 0.9971], ["Ge", 0.5196, 0.2295, 0.0037], ["Ge", 0.7276, 0.0176, 0.0003], ["Ge", 0.4811, 0.7644, 0.0015], ["Ge", 0.7737, 0.4914, 0.0033], ["O", 0.8651, 0.8669, 0.884], ["Al", 0.4258, 0.3561, 0.5687], ["O", 0.0474, 0.3489, 0.7522], ["La", 0.9568, 0.3584, 0.6253], ["O", 0.7685, 0.9835, 0.6033], ["O", 0.6027, 0.9583, 0.6707], ["Al", 0.0567, 0.8399, 0.6353], ["La", 0.1917, 0.1125, 0.6461], ["O", 0.0178, 0.7507, 0.5908], ["O", 0.7176, 0.5593, 0.9613], ["O", 0.3382, 0.9494, 0.5474], ["O", 0.1055, 0.5972, 0.7232], ["O", 0.423, 0.5347, 0.4694], ["O", 0.7905, 0.2906, 0.4657], ["O", 0.1584, 0.9234, 0.6023], ["O", 0.1108, 0.04, 0.8696], ["La", 0.3868, 0.1345, 0.522], ["O", 0.321, 0.8934, 0.8464], ["Al", 0.3086, 0.8903, 0.5957], ["La", 0.9849, 0.5402, 0.7793], ["O", 0.1214, 0.6202, 0.9822], ["Al", 0.5457, 0.6669, 0.8525], ["La", 0.8005, 0.9422, 0.4995], ["O", 0.6301, 0.8534, 0.5496], ["La", 0.2764, 0.7182, 0.7995], ["O", 0.4988, 0.3014, 0.5245], ["O", 0.263, 0.8, 0.7278], ["O", 0.1935, 0.7232, 0.8999], ["O", 0.1386, 0.3079, 0.6577], ["O", 0.6983, 0.3384, 0.8959], ["O", 0.9908, 0.5296, 0.8942], ["O", 0.3967, 0.6272, 0.8586], ["O", 0.9747, 0.112, 0.7858], ["O", 0.4658, 0.2778, 0.9578], ["O", 0.909, 0.3588, 0.8271], ["Al", 0.6447, 0.9957, 0.5697], ["O", 0.5446, 0.6693, 0.7193], ["Al", 0.4943, 0.0354, 0.6428], ["La", 0.2082, 0.3861, 0.7159], ["La", 0.9879, 0.0113, 0.9258], ["O", 0.7464, 0.4048, 0.6419], ["La", 0.6684, 0.1372, 0.8997], ["O", 0.8779, 0.1343, 0.8872], ["La", 0.7001, 0.2979, 0.5275], ["O", 0.0467, 0.463, 0.5765], ["La", 0.6566, 0.2304, 0.6356], ["O", 0.332, 0.4763, 0.5589], ["O", 0.5956, 0.3103, 0.7976], ["La", 0.4123, 0.4142, 0.8104], ["La", 0.441, 0.79, 0.5194], ["O", 0.7631, 0.9684, 0.9524], ["O", 0.587, 0.603, 0.8057], ["O", 0.3359, 0.2302, 0.5779], ["O", 0.1515, 0.6114, 0.4334], ["O", 0.874, 0.3792, 0.9847], ["La", 0.9444, 0.5634, 0.5289], ["O", 0.6473, 0.1066, 0.4392], ["O", 0.5375, 0.4324, 0.7053], ["Al", 0.4424, 0.5516, 0.7135], ["Al", 0.2203, 0.6766, 0.7001], ["O", 0.9361, 0.5301, 0.6628], ["Al", 0.317, 0.1314, 0.7566], ["O", 0.4647, 0.0882, 0.8847], ["O", 0.9466, 0.1199, 0.634], ["O", 0.8947, 0.9171, 0.7443], ["Al", 0.6774, 0.4901, 0.603], ["O", 0.9078, 0.7918, 0.6566], ["O", 0.6847, 0.0851, 0.5293], ["La", 0.318, 0.2019, 0.9116], ["La", 0.0828, 0.8518, 0.5345], ["O", 0.7668, 0.4939, 0.56], ["La", 0.7198, 0.4361, 0.8292], ["Al", 0.9847, 0.6595, 0.6844], ["La", 0.3592, 0.8112, 0.9082], ["O", 0.1253, 0.7159, 0.6603], ["O", 0.4642, 0.8061, 0.7819], ["O", 0.6453, 0.5879, 0.8825], ["Al", 0.8402, 0.7792, 0.7599], ["O", 0.3564, 0.2797, 0.7553], ["O", 0.9999, 0.1954, 0.9606], ["La", 0.1999, 0.5941, 0.5973], ["O", 0.8121, 0.2291, 0.5818], ["Al", 0.5797, 0.7109, 0.7693], ["La", 0.2435, 0.4818, 0.4971], ["La", 0.5038, 0.9785, 0.8239], ["La", 0.8304, 0.9857, 0.6784], ["La", 0.5561, 0.2417, 0.7321], ["O", 0.355, 0.5466, 0.7575], ["O", 0.6917, 0.8101, 0.7627], ["O", 0.5591, 0.3897, 0.5951], ["O", 0.2844, 0.786, 0.4705], ["La", 0.5362, 0.4633, 0.9265], ["O", 0.9501, 0.7861, 0.9544], ["O", 0.5246, 0.7194, 0.9537], ["O", 0.1255, 0.6086, 0.8244], ["O", 0.1326, 0.3054, 0.8953], ["O", 0.5398, 0.0741, 0.595], ["O", 0.2414, 0.0844, 0.7996], ["La", 0.459, 0.8783, 0.7136], ["O", 0.0661, 0.9538, 0.674], ["O", 0.1136, 0.8673, 0.8069], ["Al", 0.8808, 0.0883, 0.5874], ["O", 0.2239, 0.1103, 0.7157], ["O", 0.3134, 0.4929, 0.9533], ["La", 0.0109, 0.7189, 0.8699], ["O", 0.6241, 0.636, 0.4444], ["O", 0.5647, 0.8112, 0.8709], ["O", 0.0169, 0.4631, 0.472], ["O", 0.794, 0.4481, 0.756], ["O", 0.3372, 0.7455, 0.5814], ["O", 0.6763, 0.6271, 0.626], ["O", 0.6874, 0.0525, 0.836], ["O", 0.8805, 0.766, 0.5257], ["O", 0.8915, 0.7247, 0.8059], ["La", 0.725, 0.759, 0.9221], ["O", 0.7478, 0.1822, 0.7011], ["La", 0.0911, 0.2399, 0.8276], ["La", 0.8663, 0.9781, 0.825], ["O", 0.373, 0.8709, 0.9843], ["O", 0.4516, 0.0531, 0.7544], ["La", 0.8699, 0.2593, 0.7541], ["O", 0.3241, 0.5788, 0.6794], ["O", 0.223, 0.3865, 0.8223], ["O", 0.1424, 0.6396, 0.5286], ["O", 0.4069, 0.3735, 0.8826], ["O", 0.6291, 0.1314, 0.9837], ["O", 0.2789, 0.2761, 0.4724], ["La", 0.923, 0.3469, 0.9084], ["Al", 0.1951, 0.9717, 0.8335], ["O", 0.8824, 0.6712, 0.7255], ["O", 0.3663, 0.9505, 0.6407], ["O", 0.4846, 0.9605, 0.4737], ["La", 0.2085, 0.5012, 0.8849], ["O", 0.9802, 0.9333, 0.4645], ["O", 0.2241, 0.029, 0.9518], ["La", 0.0978, 0.9595, 0.7425], ["La", 0.7965, 0.7587, 0.5944], ["La", 0.7296, 0.5439, 0.6947], ["O", 0.1294, 0.1138, 0.4413], ["O", 0.4788, 0.1696, 0.6681], ["O", 0.944, 0.0113, 0.5474]]}, "definitions": "The barrier for holes is the channel's valence edge less the insulator's, and that for electrons is the insulator's conduction edge less the channel's. By our own rule, the glass's valence edge passes over one filled level for every 20 anions, which in oxides usually puts it 0.2 to 0.7 eV under the highest, and with nitrogen can put it further. Its conduction edge passes over up to as many empty levels that are spread over fewer than ten atoms.", "run_times": ["r²SCAN and HSE06 on the channel's crystal in our DFT code (8 atoms): 44 s on 16 vCPUs (Intel Xeon).", "melt, quench and vibrations of the glass with PET-MAD, 6 runs (100 atoms): 1,392 to 1,941 s each on 4 vCPUs (AMD EPYC).", "r²SCAN relaxation of the glass in our DFT code, 6 runs (100 atoms): 110 to 1,092 s each on 16 vCPUs (AMD EPYC, Intel Xeon).", "levels of the glass in our DFT code, once with HSE06 and twice with dielectric-dependent PBE0, 6 runs (100 atoms): 223 to 820 s each on 16 vCPUs (AMD EPYC, Intel Xeon).", "melt and quench of the insulator on the channel with PET-MAD, 10 runs (229 atoms): 606 to 1,008 s each on 16 vCPUs (AMD EPYC, Intel Xeon).", "r²SCAN relaxation of the stack in our DFT code, 10 runs (229 atoms): 385 to 1,187 s each on 16 vCPUs (Intel Xeon)."]}